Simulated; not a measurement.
{"series": "Core levels of the products of the adsorption of the hydrides of group 16 on bare cubic TaN(100), distorted", "what_changes": "the element", "about": "These values are gathered from the members' own records, and the series may have further members that aren't given here. A pair of members is compared in the methods that have both. The methods disagree on it if two put it in opposite orders, each by more than any stated margin, and it's otherwise too close to tell if one is within that margin. Signs are counted likewise. A percentage is null where the mean size is within the margin. Agreement between methods doesn't show that they're right.", "quantities": [{"quantity": "shift of the named atom's line from the free molecule's, in eV", "methods_and_checks": ["Plane-wave PAW DFT in VASP 6.6.1, as the difference of total energies with and without a core hole, corrected on a surface for the hole's periodic images. Each functional takes the same structure, which r²SCAN+rVV10 in our DFT code relaxed, mostly from a learned potential's proposal. Each element's binding energies are tied to one measured line, so the functionals' agreement on their size shows little, and it's their changes between members that test them. The runs have a frozen core, and on our test molecules r²SCAN's 2p shifts of Al, Si, P and S were on average 6 to 7% larger than all-electron PySCF's, by up to 0.6 eV, and some metals' were off by as large a share or more. A small shift whose initial- and final-state parts nearly cancel can be off by a larger one. A member with unlike atoms of an element gives the sort that its note names. Unless the quantity names an element, that atom can be of another element from one member to the next, as the one that binds comes first. Outside metals each face has its own zero, its vacuum level, so a change of binding energy between faces includes that of their potentials, and spectra wouldn't show it as it stands. Members can differ in their site and coverage, and their own records have the known errors."], "members": [{"member": "H2O", "note": "1s of O in OH, bonded to H, and to Ta of the surface; counted from free H2O's O bonded to 2 H; its own record has a doubt; its sort is unchecked against measurements. Here the slab is probably too thin or too distorted, so Ta's lines may be off by 0.8 eV, which can be most of a shift, and others are less sure.", "r²SCAN": -5.07, "RPBE": -5.25, "PBEsol": -4.91}, {"member": "H2S", "note": "2p3/2 of S in SH, bonded to H, and to 2 Ta of the surface; counted from free H2S's S bonded to 2 H; its own record has a doubt; its sort is unchecked against measurements. Here the slab is probably too thin or too distorted, so Ta's lines may be off by 0.8 eV, which can be most of a shift, and others are less sure.", "r²SCAN": -4.32, "RPBE": -4.38, "PBEsol": -4.1}, {"member": "H2Se", "note": "3d5/2 of Se in HSe, bonded to H, and to 2 Ta of the surface; counted from free H2Se's Se bonded to 2 H; its own record has a doubt; its sort is unchecked against measurements. Here the slab is probably too thin or too distorted, so Ta's lines may be off by 0.8 eV, which can be most of a shift, and others are less sure.", "r²SCAN": -4.38, "RPBE": -4.42, "PBEsol": -4.17}], "agreement": {"margin": 0.1, "all methods": {"on_each_member's_sign": {"agree": 3, "disagree": 0}, "on_each_pair's_order": {"agree": 2, "disagree": 0, "too_close_to_tell": 1}}, "RPBE against r²SCAN": {"on_each_member's_sign": {"agree": 3, "disagree": 0}, "on_each_pair's_order": {"agree": 2, "disagree": 0, "too_close_to_tell": 1}, "mean_difference": -0.0933, "mean_absolute_difference_as_percent_of_the_mean_size": 2.0, "mean_absolute_difference_in_changes_between_members_as_percent_of_their_mean_size": 18.7}, "PBEsol against r²SCAN": {"on_each_member's_sign": {"agree": 3, "disagree": 0}, "on_each_pair's_order": {"agree": 2, "disagree": 0, "too_close_to_tell": 1}, "mean_difference": 0.197, "mean_absolute_difference_as_percent_of_the_mean_size": 4.3, "mean_absolute_difference_in_changes_between_members_as_percent_of_their_mean_size": 8.0}}}, {"quantity": "shift from the substrate's own line, of a surface atom that the species has changed, in eV", "methods_and_checks": ["Plane-wave PAW DFT in VASP 6.6.1, as the difference of total energies with and without a core hole, corrected on a surface for the hole's periodic images. Each functional takes the same structure, which r²SCAN+rVV10 in our DFT code relaxed, mostly from a learned potential's proposal. Each element's binding energies are tied to one measured line, so the functionals' agreement on their size shows little, and it's their changes between members that test them. The runs have a frozen core, and on our test molecules r²SCAN's 2p shifts of Al, Si, P and S were on average 6 to 7% larger than all-electron PySCF's, by up to 0.6 eV, and some metals' were off by as large a share or more. A small shift whose initial- and final-state parts nearly cancel can be off by a larger one. A member with unlike atoms of an element gives the sort that its note names. Unless the quantity names an element, that atom can be of another element from one member to the next, as the one that binds comes first. Outside metals each face has its own zero, its vacuum level, so a change of binding energy between faces includes that of their potentials, and spectra wouldn't show it as it stands. Members can differ in their site and coverage, and their own records have the known errors."], "members": [{"member": "H2O", "note": "4f7/2 of surface Ta bonded to 5 N, and to O of the species; its own record has a doubt; its sort is unchecked against measurements. Here the slab is probably too thin or too distorted, so Ta's lines may be off by 0.8 eV, which can be most of a shift, and others are less sure.", "r²SCAN": 0.45, "RPBE": 0.36, "PBEsol": 0.34}, {"member": "H2S", "note": "4f7/2 of surface Ta bonded to 5 N, and to S of the species; its own record has a doubt; its sort is unchecked against measurements. Here the slab is probably too thin or too distorted, so Ta's lines may be off by 0.8 eV, which can be most of a shift, and others are less sure.", "r²SCAN": -0.27, "RPBE": -0.3, "PBEsol": -0.31}, {"member": "H2Se", "note": "4f7/2 of surface Ta bonded to 5 N, and to Se of the species; its own record has a doubt; its sort is unchecked against measurements. Here the slab is probably too thin or too distorted, so Ta's lines may be off by 0.8 eV, which can be most of a shift, and others are less sure.", "r²SCAN": -0.22, "RPBE": -0.24, "PBEsol": -0.24}], "agreement": {"margin": 0.1, "all methods": {"on_each_member's_sign": {"agree": 3, "disagree": 0}, "on_each_pair's_order": {"agree": 2, "disagree": 0, "too_close_to_tell": 1}}, "RPBE against r²SCAN": {"on_each_member's_sign": {"agree": 3, "disagree": 0}, "on_each_pair's_order": {"agree": 2, "disagree": 0, "too_close_to_tell": 1}, "mean_difference": -0.0467, "mean_absolute_difference_as_percent_of_the_mean_size": 14.9, "mean_absolute_difference_in_changes_between_members_as_percent_of_their_mean_size": 9.7}, "PBEsol against r²SCAN": {"on_each_member's_sign": {"agree": 3, "disagree": 0}, "on_each_pair's_order": {"agree": 2, "disagree": 0, "too_close_to_tell": 1}, "mean_difference": -0.0567, "mean_absolute_difference_as_percent_of_the_mean_size": 18.1, "mean_absolute_difference_in_changes_between_members_as_percent_of_their_mean_size": 12.5}}}]}